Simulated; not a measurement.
{"formula": "SrNb2O6", "space_group": "Pbam", "property": "orbital make-up of the electronic states", "method": {"name": "r²SCAN, with Löwdin's projections of the states", "program": "our DFT code", "known_error": "In our tests on 61 crystals, our DFT code and VASP agreed within 0.05 eV on a centre and 1 point on a share nine times in ten, but another choice of orbitals often changes a share by 10 to 60% of itself, and typically moves a centre by 0.1 eV, or by 0.3 for an early metal's d and 0.7 for a metal's p."}, "notes": ["Our DFT code projects the states on free atoms' orbitals, made orthogonal by Löwdin's method, and our own script averages over energy, so counts and shares are approximate.", "A shell's centre is the mean energy of the middle 80% of its filled states, over all its element's atoms, and its marks are the means around their 10% and 90% points. Its count includes its share of the bonds, so a formally empty shell has one too.", "What a shell has below the lowest energy that is counted, as in the 2s bands of N, O and F, is left out, so its count can be short.", "Energies are from the valence-band top, and states are counted down to −12 eV. A shell may have gaps between its marks, so its centre is a mean and needn't be a level. Weight in a distant band can pull a mark far out, and the centre too.", "The shares of the highest filled and the lowest empty state are means over any states that are degenerate with them. Those within 0.3 eV can differ, since a flatter band nearby can outweigh that state.", "The rest of the states lies in shells that aren't named, such as most elements' outer s, or in no orbital, as between the atoms. Most metals' empty p shells aren't projected on, so their neighbours' counts and shares take in part of that weight.", "The empty d shell of Sr is projected on for the shares, and not for the counts.", "The d shell of Sr is wide enough to take in part of the neighbours' states, so its weight in the filled states can be too high.", "The remaining notes are on the crystal's structure and ground state.", "In a wide-gap oxide of Ti, V, Nb, Ta, Mo or W, the gap in r²SCAN is typically 0 to 15% below the measured edge of absorption, by our tests."], "structure": {"cell": {"a": 5.862, "b": 10.669, "c": 3.847}, "sites": [["Sr", "2a", 0, 0, 0], ["Nb", "4h", 0.0452, 0.3519, 0.5], ["O", "4g", 0.1023, 0.3606, 0], ["O", "4h", 0.1031, 0.8024, 0.5], ["O", "4h", 0.2102, 0.54, 0.5]], "relaxed_in": "r²SCAN", "starting_structure": "a guess, made by putting other elements into another crystal's structure, and relaxing or resizing it with learned potentials"}, "values": {"filled_shells": {"Nb 4d": {"electrons_per_atom": 2.5, "centre_eV": -3.7, "lower_mark_eV": -4.9, "upper_mark_eV": -1.9}, "O 2p": {"electrons_per_atom": 4.9, "centre_eV": -2.28, "lower_mark_eV": -4.5, "upper_mark_eV": -0.7}}, "shares_within_0.3_eV_of_the_valence_band_top_percent": {"O 2p": 98, "Sr 4d": 1, "Nb 4d": 1, "the rest": 1}, "shares_within_0.3_eV_of_the_conduction_band_bottom_percent": {"Nb 4d": 88, "O 2p": 10, "Sr 4d": 1, "the rest": 1}, "shares_of_the_highest_filled_state_percent": {"O 2p": 99, "the rest": 1}, "shares_of_the_lowest_empty_state_percent": {"Nb 4d": 92, "O 2p": 6, "Sr 4d": 1}}, "ground_state": {"method": "r²SCAN", "program": "our DFT code", "energy_above_hull_meV_per_atom": 22, "magnetic_order": "none"}, "notes_on_the_results": {"notes": ["The remaining notes are on the crystal's structure and ground state.", "The crystal lies 22 meV per atom above another structure of this formula, a measured one (COD 1530911) in space group P2_1/c."]}, "run_times": {"this_property": ["Our DFT code, r²SCAN single point with density of states, 2 runs (18 atoms, 105 k-points, 900-point k-mesh for the density of states): 30 to 31 s each on 16 vCPUs (AMD EPYC).", "Of these, the runs added for the analysis of the shells (methods run: r²SCAN) used 8.3 vCPU-minutes.", "Of these, the runs added for the analysis of the band edges (methods run: r²SCAN) used 8.0 vCPU-minutes.", "A calculation may also rest on runs that weren't added for it."]}}